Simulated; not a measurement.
{"formula": "Cr3GeN", "space_group": "P-42_1m", "property": "orbital make-up of the electronic states", "method": {"name": "r²SCAN, with Löwdin's projections of the states", "program": "our DFT code", "known_error": "In our tests on 61 crystals, our DFT code and VASP agreed within 0.05 eV on a centre and 1 point on a share nine times in ten, but another choice of orbitals often changes a share by 10 to 60% of itself, and typically moves a centre by 0.1 eV, or by 0.3 for an early metal's d and 0.7 for a metal's p."}, "notes": ["Our DFT code projects the states on free atoms' orbitals, made orthogonal by Löwdin's method, and our own script averages over energy, so counts and shares are approximate.", "A shell's centre is the mean energy of the middle 80% of its filled states, over all its element's atoms, and its marks are the means around their 10% and 90% points. Its count includes its share of the bonds, so a formally empty shell has one too.", "What a shell has below the lowest energy that is counted, as in the 2s bands of N, O and F, is left out, so its count can be short.", "Energies are from the Fermi level, and states are counted down to −12 eV, or −17 for Ge 4s. A shell may have gaps between its marks, so its centre is a mean and needn't be a level. Weight in a distant band can pull a mark far out, and the centre too.", "Densities of states are of both spins, and are converged to about 5%, except beside narrow peaks and in dips. Those at the Fermi level are averaged over about 0.1 eV, so beside a steep edge they take in its tail.", "The rest of the states lies in shells that aren't named, such as most elements' outer s, or in no orbital, as between the atoms. Most metals' empty p shells aren't projected on, so their neighbours' counts and shares take in part of that weight.", "The remaining notes are on the crystal's structure and ground state.", "A real form can lie above another if it is made at high pressure or temperature. DFT can also misrank two forms, as r²SCAN puts rutile above anatase, and hcp Co above bcc.", "r²SCAN can give a metal moments that are too large, or that the real one lacks, and can choose the wrong order.", "r²SCAN's large moments on Cr made several metals' volumes over 5% too large in our tests.", "r²SCAN puts the magnetic metals Cr, Fe and Co too low in energy beside many of their compounds, so this crystal's energy above the hull may be too high."], "caution": "The crystal's structure or ground state is in some doubt; see the notes after the results.", "values": {"filled_shells": {"Cr 3d": {"electrons_per_atom": 4.9, "centre_eV": -2.44, "lower_mark_eV": -5.7, "upper_mark_eV": -0.7}, "Ge 4s": {"electrons_per_atom": 1.4, "centre_eV": -9.54, "lower_mark_eV": -10.4, "upper_mark_eV": -4.3}, "Ge 4p": {"electrons_per_atom": 3.1, "centre_eV": -3.63, "lower_mark_eV": -6.0, "upper_mark_eV": -1.1}, "N 2p": {"electrons_per_atom": 4.3, "centre_eV": -5.69, "lower_mark_eV": -7.1, "upper_mark_eV": -2.5}}, "states_at_the_fermi_level_per_eV_per_atom": 0.47, "mean_states_per_eV_per_atom_in_ranges_from_the_fermi_level": {"−1.5 to 0 eV": 0.66, "−0.3 to 0 eV": 0.57, "0 to 0.3 eV": 0.46, "0 to 1.5 eV": 0.57}, "shares_at_the_fermi_level_percent": {"Cr 3d": 75, "Ge 4p": 13, "Ge 4s": 3, "N 2p": 3, "the rest": 6}, "states_at_the_fermi_level_per_eV_per_atom_of_its_element": {"Cr 3d": 0.59, "Ge 4s": 0.081, "Ge 4p": 0.3, "N 2p": 0.06}}, "structure": {"cell": {"a": 5.583, "c": 4.032}, "sites": [["Cr", "2a", 0, 0, 0], ["Cr", "4e", 0.2135, 0.7135, 0.4344], ["Ge", "2c", 0, 0.5, 0.9505], ["N", "2b", 0, 0, 0.5]], "relaxed_in": "r²SCAN", "starting_structure": "a measured one from the Crystallography Open Database"}, "ground_state": {"method": "r²SCAN", "program": "our DFT code", "energy_above_hull_meV_per_atom": 33, "magnetic_order": "antiferromagnetic"}, "notes_on_the_results": {"notes": ["Within 1.5 eV of the Fermi level the density of states, per eV and atom and averaged over about 0.1 eV, is highest (1.36) at the lower end of that range. Within 1.5 eV of the Fermi level it is lowest (0.39) at +0.50 eV.", "The remaining notes are on the crystal's structure and ground state.", "Its volume ends 8% larger than in the measured structure from which it began, which is beyond the usual error.", "Another structure of this formula, one built by analogy with a form of V₃GeN, in space group Cmcm, lies 17 meV per atom below the crystal."]}, "run_times": {"this_property": ["Our DFT code, r²SCAN single point with density of states (20 atoms, 245 k-points, 1,152-point k-mesh for the density of states, spin-polarised): 2.4 min on 16 vCPUs (AMD EPYC)."]}}